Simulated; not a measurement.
{"formula": "Cs4KI5", "space_group": "I4/mmm", "property": "spin–orbit splittings at the band edges", "method": {"name": "r²SCAN with spin–orbit coupling", "program": "dft", "known_error": "In our tests on 11 semiconductors with no atom heavier than tellurium, r²SCAN's split-off energies were typically 5% under the measured ones (in Carrier and Wei, arXiv:cond-mat/0403409), while its gaps are usually too narrow, and its spin splittings have had only one test against measurement (Sakano et al., arXiv:1205.3005)."}, "notes": ["The bands, and so the gap, were made self-consistent with spin–orbit coupling, with no atom moved.", "The crystal has an inversion, which with time reversal keeps every level twofold, so no band's spins are split.", "The remaining notes are on the crystal's structure and ground state.", "The gap of a halide in r²SCAN+rVV10 is typically 25 to 35% too narrow, by our tests.", "With spin–orbit coupling a gap in r²SCAN+rVV10 is usually too narrow, so it needn't be nearer the real one than the gap without."], "caution": "Some of these results are doubtful; see the notes after them.", "structure": {"cell": {"a": 5.36, "c": 37.693}, "sites": [["Cs", "4e", 0, 0, 0.1977], ["Cs", "4e", 0, 0, 0.4011], ["K", "2a", 0, 0, 0], ["I", "2b", 0, 0, 0.5], ["I", "4e", 0, 0, 0.0946], ["I", "4e", 0, 0, 0.2994]], "relaxed_in": "r²SCAN+rVV10", "starting_structure": "a calculated one from the Alexandria database"}, "values": {"r²SCAN_gap_without_the_coupling_eV": 4.49, "r²SCAN_gap_with_the_coupling_eV": 4.19, "valence_top_at": "Γ", "conduction_bottom_at": "Γ", "valence_spin_splitting_meV": 0, "valence_spin_splitting_coefficient_α_eV_Å": 0, "conduction_spin_splitting_meV": 0, "conduction_spin_splitting_coefficient_α_eV_Å": 0}, "ground_state": {"method": "r²SCAN+rVV10", "program": "dft", "energy_above_hull_meV_per_atom": 47, "magnetic_order": "none"}, "notes_on_the_results": {"notes": ["Without the coupling, the valence edge at Γ has three levels within 3.7 meV. With it, the second pair of levels there lies 7.2 meV lower than the first, and the third 96 meV lower. The closest fit to one threefold level has a split-off energy of 92 meV. That doesn't count as a value, since without the coupling another level lies only 99 meV beyond them, and may be among those pairs.", "Without the coupling, the conduction edge isn't a threefold level that lies clear of the other bands, so it gets no split-off energy."]}, "run_times": {"this_property": ["r²SCAN single point, 2 runs (10 atoms): 10 s (25 k-points) and 20 s (81 k-points) on 4 vCPUs (Intel Xeon).", "r²SCAN single point with band energies, 2 runs (10 atoms, 25 k-points): 11 s (bands at 3 k-points) and 31 s (bands at 29 k-points) on 4 vCPUs (Intel Xeon).", "r²SCAN+SOC single point with band energies (10 atoms, 25 k-points, with a search for the band edges over many further k-points): 15 s on 16 vCPUs (Intel Xeon).", "Together these used 8.8 vCPU-minutes."]}}